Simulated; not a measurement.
{"formula": "Ti2Pd2Sn", "space_group": "Cmcm", "property": "relaxed structure and formation energy", "method": {"name": "r²SCAN", "program": "dft", "known_error": "On alloys and other crystals with few anions or none in our tests, it missed measured formation enthalpies by 0.05 eV per atom and volumes by 1.5% on average. Its competing phases and elements may have used any of our builds. Put on one zero, their energies agreed within 0.13 meV per atom in nine of ten, but about one magnetic run in fifty ended in another state."}, "notes": ["A learned potential took the relaxation's first steps, and DFT finished it. No distortion of lower symmetry was looked for, except any that an order of spins or orbitals brings, so the crystal may be unstable against one.", "The values with spin–orbit coupling rest on a further run, with no atom moved and the spins started along c. All the others leave it out.", "The hull is built from a list of measured and predicted phases of these elements, in the same method. Most of those were relaxed by a learned potential and then loosely by DFT, which in a few left the potential's cell as it was.", "In our tests the cohesive energies of 22 transition metals missed by 0.4 eV per atom on average, and a compound carries its elements' errors in proportion.", "The states at the Fermi level are averaged over about 0.1 eV.", "A label such as Ti1 counts that element's sites, in the structure's order.", "The formation energy is relative to ω-Ti (lower in r²SCAN than its usual form), fcc Pd (ferromagnetic in r²SCAN, unlike the real metal; the moments lower that metal by about 10 meV per Pd atom) and grey Sn.", "Our list of phases has no other structure of this formula, so none was compared.", "r²SCAN puts grey tin, the reference for Sn, about 0.1 eV per atom too far below white tin, the metal (against the real difference in Mehl et al., arXiv:2010.07168). So a metal's formation energy can be about 0.1 eV too high for each Sn atom, as our fit to measured intermetallics also finds, with a wide scatter. That changes its energy above the hull only where elemental Sn is a competing phase.", "r²SCAN can give a metal moments that are too large, or that the real one lacks, and can choose the wrong order."], "structure": {"cell": {"a": 3.931, "b": 20.402, "c": 4.146}, "sites": [["Ti", "4c", 0, 0.0454, 0.25], ["Ti", "4c", 0, 0.2501, 0.25], ["Pd", "4c", 0, 0.4545, 0.25], ["Pd", "4c", 0, 0.6492, 0.25], ["Sn", "4c", 0, 0.8547, 0.25]], "relaxed_in": "r²SCAN", "before_relaxation": {"source": "a calculated one from the Alexandria database", "space_group": "Cmcm", "cell": {"a": 3.949, "b": 20.524, "c": 4.151}, "sites": [["Ti", "4c", 0, 0.0461, 0.25], ["Ti", "4c", 0, 0.2502, 0.25], ["Pd", "4c", 0, 0.4543, 0.25], ["Pd", "4c", 0, 0.6503, 0.25], ["Sn", "4c", 0, 0.8538, 0.25]]}}, "values": {"formation_energy_eV_per_atom": -0.544, "energy_above_hull_meV_per_atom": 58, "cohesive_energy_eV_per_atom": 4.71, "band_gap_eV": 0.0, "states_at_fermi_level_per_eV_per_atom": 0.5, "unenhanced_sommerfeld_coefficient_mJ_per_K2_per_mol_of_atoms": 1.19, "density_g_per_cm3": 8.54, "volume_Å3_per_atom": 16.62, "magnetic_order": "ferromagnetic", "kind_of_order_is_decided_in_this_method": true, "net_moment_μB_per_formula_unit": 2.1, "formation_energy_with_spin_orbit_eV_per_atom": -0.542, "band_gap_with_spin_orbit_eV": 0.0, "states_at_fermi_level_with_spin_orbit_per_eV_per_atom": 0.51, "dimensions_of_bonding": 3, "is_polar": false, "nearest_neighbours_Å": {"Ti–Pd": 2.7, "Pd–Sn": 2.83}, "neighbours": {"Ti1": "8 Pd (2 at 2.70, 4 at 2.86 and 2 at 2.89 Å), 2 Ti at 2.78 Å and 2 Sn at 2.91 Å [cuboctahedron]", "Ti2": "4 Pd (2 at 2.85 and 2 at 2.92 Å), 4 Ti at 2.86 Å and 4 Sn (2 at 2.90 and 2 at 2.98 Å) [cuboctahedron]", "Pd1": "6 Ti (2 at 2.70 and 4 at 2.86 Å), 4 Pd (2 at 2.78 and 2 at 2.96 Å) and 2 Sn at 2.83 Å [cuboctahedron]", "Pd2": "6 Ti (2 at 2.85, 2 at 2.89 and 2 at 2.92 Å), 4 Sn at 2.86 Å and 2 Pd at 2.96 Å [cuboctahedron]", "Sn": "6 Pd (2 at 2.83 and 4 at 2.86 Å) and 6 Ti (2 at 2.90, 2 at 2.91 and 2 at 2.98 Å) [cuboctahedron]"}, "shortest_distances_of_other_pairs_Å": {"Sn–Sn": 3.93}, "lowest_mixture_of_other_formulas": [{"formula": "TiPdSn", "space_group": "F-43m", "share_of_atoms": 0.6, "formation_energy_eV_per_atom": -0.635, "structure_is_from": "the Materials Project"}, {"formula": "Ti2Pd3", "space_group": "Cmcm", "share_of_atoms": 0.25, "formation_energy_eV_per_atom": -0.616, "structure_is_from": "the Materials Project"}, {"formula": "Ti2Pd", "space_group": "I4/mmm", "share_of_atoms": 0.15, "formation_energy_eV_per_atom": -0.453, "structure_is_from": "the Materials Project"}], "energy_above_that_mixture_meV_per_atom": 58}, "run_times": {"relaxation_and_ground_state": ["The learned potential PET-MAD, first guess at the structure, which DFT may not use (10 atoms): 15 s on 4 vCPUs (AMD EPYC).", "r²SCAN single point, 11 runs (10 atoms): from 17 s (243 k-points, light settings) to 46 s (243 k-points, spin-polarised, light settings) on 4 vCPUs (Intel Xeon), summing to 5.7 min.", "r²SCAN single point, 14 runs (spin-polarised): from 13 s (10 atoms, 560 k-points) to 71 s (20 atoms, 144 k-points, light settings) on 16 vCPUs, summing to 6.8 min.", "r²SCAN relaxation, 2 runs (spin-polarised): 19 s (10 atoms, 240 k-points, 6 steps) and 21 s (20 atoms, 120 k-points, 5 steps) on 16 vCPUs.", "r²SCAN single point, 2 runs (10 atoms, 243 k-points, spin-polarised, light settings): 6.8 to 7.2 min each on 4 vCPUs (Intel Xeon).", "r²SCAN single point, 4 runs (20 atoms, 100 k-points, spin-polarised, light settings): 23 to 83 s each on 16 vCPUs, summing to 3.4 min.", "r²SCAN single point with band energies (10 atoms, 560 k-points, bands at 254 k-points, spin-polarised): 15 s on 16 vCPUs (AMD EPYC).", "r²SCAN single point with density of states (10 atoms, 100 k-points, 800-point k-mesh for the density of states, spin-polarised): 10 s on 16 vCPUs (AMD EPYC).", "r²SCAN+SOC single point with density of states (10 atoms, 100 k-points, 800-point k-mesh for the density of states): 55 s on 16 vCPUs (Intel Xeon).", "Together these used 4.6 vCPU-hours."]}}